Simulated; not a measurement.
{"formula": "Ce2O3", "space_group": "P-3m1", "property": "phonon spectrum", "method": {"name": "harmonic phonons by finite displacements in r²SCAN+U", "program": "The DFT code for the forces and phonopy 4.13 for the interpolation, with our own scripts for the force constants and sums", "known_error": "In our tests of r²SCAN on magnetic insulators, mostly with a U, the highest optical frequency at Γ, without any longitudinal shift, was typically 1% from the measured one and at worst 35% (17 crystals), and the entropy, which lacks the spins' part, up to 22% too low (4)."}, "notes": ["The force constants are from frozen waves at 8 distinct wavevectors, on a superlattice that is at least 12 Å across.", "The LO–TO splitting is from Born charges and ε∞ found by perturbation theory with PBEsol+U, on the crystal as relaxed in PBEsol+U, with a U of 4 eV on Ce, so the longitudinal modes and the highest frequency are less sure than the rest.", "The optical frequencies at Γ are without the shift of the longitudinal modes.", "The sums over the modes are given whether or not the crystal survives to each temperature, and leave out anharmonicity, thermal expansion and the spins' part.", "An instability between the calculated wavevectors could be missed, as could a weak one to a uniform strain.", "The Debye temperature is that of a Debye spectrum with the same mean frequency, and can lie far from the usual one, which rests on the sound waves.", "The dispersion's lines are in the reciprocal axes of the conventional cell, and run from Γ up to the wave that doubles the primitive cell. A point with * is interpolated, which is least sure for the lowest branches, and can make a real mode imaginary. At ζ = 0 the longitudinal modes have their shift for that direction.", "The remaining notes are on the crystal's structure and ground state.", "A real form can lie above another if it is made at high pressure or temperature. DFT can also misrank two forms, as r²SCAN puts rutile above anatase, and hcp Co above bcc.", "In our tests on UO₂, CeO₂ and CeF₃, the gap in r²SCAN+U was about 1 to 3 eV too narrow (against the measured gaps in Chen and Kaltsoyannis, J. Phys. Chem. C 126, 11426, 2022; Lukens et al., Chemical Science, 2023; and Itoh et al., Journal of Luminescence, 2009).", "r²SCAN+U can choose the wrong magnetic order, or give one to a crystal that really has none."], "caution": "The crystal's structure or ground state is in some doubt; see the notes after the results.", "values": {"has_imaginary_modes": false, "highest_frequency_cm-1": 539, "optical_frequencies_at_gamma_cm-1": [101, 101, 182, 182, 186, 199, 360, 360, 397, 400, 400, 434], "highest_longitudinal_frequency_at_gamma_cm-1": 539, "frequencies_at_zone_boundary_cm-1": {"A": [60, 60, 88, 88, 102, 141, 191, 191, 342, 342, 397, 410, 410, 410, 484], "L": [78, 80, 106, 114, 132, 225, 226, 228, 237, 298, 322, 336, 400, 481, 530], "M": [78, 109, 112, 115, 157, 185, 211, 226, 280, 280, 301, 357, 398, 506, 508]}, "dispersion_cm-1": {"(ζ, 0, 0)": {"ζ = 0": [0, 0, 0, 101, 101, 182, 186, 199, 291, 360, 397, 400, 400, 434, 539], "ζ = 1/8*": [31, 35, 68, 101, 113, 182, 188, 209, 282, 354, 358, 392, 398, 463, 538], "ζ = 1/4": [56, 68, 109, 109, 149, 173, 199, 227, 262, 306, 334, 379, 399, 485, 534], "ζ = 3/8*": [72, 93, 115, 120, 160, 192, 203, 214, 271, 283, 312, 364, 400, 496, 523], "ζ = 1/2": [78, 109, 112, 115, 157, 185, 211, 226, 280, 280, 301, 357, 398, 506, 508]}, "(ζ, ζ, 0)": {"ζ = 0": [0, 0, 0, 101, 101, 182, 186, 199, 291, 360, 397, 400, 400, 434, 539], "ζ = 1/6*": [54, 81, 106, 131, 146, 171, 211, 237, 247, 294, 337, 374, 399, 489, 527], "ζ = 1/4": [71, 97, 112, 153, 155, 183, 219, 221, 240, 293, 318, 351, 405, 497, 512], "ζ = 1/3*": [75, 106, 106, 161, 161, 179, 221, 221, 232, 310, 323, 323, 406, 504, 504], "ζ = 1/2": [78, 109, 112, 115, 157, 185, 211, 226, 280, 280, 301, 357, 398, 506, 508]}, "(0, 0, ζ)": {"ζ = 0": [0, 0, 0, 101, 101, 182, 182, 186, 360, 360, 397, 400, 400, 400, 486], "ζ = 1/8*": [21, 21, 31, 99, 99, 181, 183, 183, 357, 357, 397, 402, 402, 402, 486], "ζ = 1/4*": [39, 39, 61, 96, 96, 169, 186, 186, 350, 350, 397, 406, 406, 406, 485], "ζ = 3/8*": [54, 54, 88, 91, 91, 153, 189, 189, 345, 345, 397, 409, 409, 409, 484], "ζ = 1/2": [60, 60, 88, 88, 102, 141, 191, 191, 342, 342, 397, 410, 410, 410, 484]}}, "density_of_states": {"bin_width_cm-1": 40, "percent_of_modes": [1, 7, 16, 9, 9, 13, 5, 9, 8, 4, 6, 1, 9, 3]}, "mean_frequency_cm-1": 253, "mean_frequency_by_element_cm-1": {"Ce": 136, "O": 330}, "debye_temperature_of_the_mean_frequency_K": 485, "widest_gap_cm-1": 0, "zero_point_energy_meV_per_atom": 47.0, "vibrational_free_energy_meV_per_atom": {"50 K": 47, "100 K": 44, "200 K": 30, "298 K": 7, "600 K": -103, "1000 K": -306}, "vibrational_entropy_J_per_K_mol_atoms": {"50 K": 2.4, "100 K": 7.8, "200 K": 18.3, "298 K": 26.4, "600 K": 42.4, "1000 K": 54.9}, "isochoric_heat_capacity_J_per_K_mol_atoms": {"50 K": 4.9, "100 K": 11.3, "200 K": 18.6, "298 K": 21.5, "600 K": 24.0, "1000 K": 24.6}, "isochoric_specific_heat_at_298_K_J_per_g_K": 0.328, "mean_on_site_force_constant_N_per_m": {"Ce": 195, "O": 116}, "rms_displacement_along_one_axis_at_298_K_Å": {"Ce": 0.076, "O": 0.099}, "rms_displacement_along_one_axis_at_0_K_Å": {"Ce": 0.033, "O": 0.062}, "rms_displacement_by_axis_at_298_K_Å": {"Ce": {"c": 0.074, "perpendicular to c": 0.077}, "O": {"c": 0.1, "perpendicular to c": 0.098}}}, "measured": ["The measured heat capacity is 22.92 J/(K·mol of atoms), at 298 K (quoted by the CRC Handbook of Chemistry and Physics, 2000).", "The measured standard entropy is 29.62 J/(K·mol of atoms), at 298 K (assessed by Konings et al., Journal of Physical and Chemical Reference Data, 2014).", "A measured heat capacity is at constant pressure, and so tends to lie above one at constant volume. It also includes any share of the spins and of the conduction electrons.", "A measured entropy includes any share of the spins and of the conduction electrons, and what expansion adds, which a value at a fixed volume leaves out.", "Measured: heat capacity 114.6 J/(mol K) (298 K).", "Measured: heat capacity 114.6 J/(mol K) (298.15 K, evaluated compilation).", "Measured: heat capacity 114.6 J/(mol K), or 22.92 J/(K·mol of atoms) (298 K).", "Measured: highest zone-centre phonon 409 cm⁻¹ (powder, Raman spectroscopy).", "Measured: standard entropy 151 J/(mol K) (298 K).", "Measured: standard entropy 36 cal/(mol K), or 30.1 J/(K·mol of atoms) (298 K).", "Measured: standard entropy 152.4 J/(mol K), or 30.48 J/(K·mol of atoms) (298 K)."], "structure": {"cell": {"a": 3.877, "c": 6.091}, "sites": [["Ce", "2d", "1/3", "2/3", 0.2458], ["O", "1a", 0, 0, 0], ["O", "2d", "1/3", "2/3", 0.6457]], "relaxed_in": "r²SCAN+U (U = 1 eV on Ce)", "starting_structure": "a calculated one from the Materials Project"}, "ground_state": {"method": "r²SCAN+U", "program": "dft", "energy_above_hull_meV_per_atom": 24, "magnetic_order": "antiferromagnetic"}, "notes_on_the_results": {"notes": ["The zone's boundary is listed only where a wave doubles the cell. The softest mode there has 93% of its kinetic energy on Ce, and moves the atoms mostly perpendicular to c. Ce moves furthest.", "The spectrum has no gap wider than 6 cm⁻¹.", "The forces are those of its calculated antiferromagnetic order at 0 K.", "The remaining notes are on the crystal's structure and ground state.", "The crystal lies 24 meV per atom above another structure of this formula, one from the Materials Project in space group Ia-3."]}, "run_times": {"this_property": ["r²SCAN+U single point, 7 runs (5 atoms, 384 k-points, spin-polarised): 35 s to 3.0 min each on 4 vCPUs (AMD EPYC), summing to 18 min.", "r²SCAN+U single point, 33 runs (spin-polarised): from 81 s (10 atoms, 192 k-points) to 5.6 min (20 atoms, 96 k-points) on 16 vCPUs, summing to 98 min.", "PBEsol+U single point, 5 runs (5 atoms, spin-polarised): from 4 s (75 k-points, light settings) to 24 s (576 k-points) on 4 vCPUs (AMD EPYC), summing to 54 s.", "PBEsol+U search for the lowest filling of the orbitals, 2 runs (5 atoms, 36 k-points, spin-polarised, light settings): 4 to 10 s each on 4 vCPUs (AMD EPYC).", "PBEsol+U relaxation (5 atoms, 144 k-points, spin-polarised, 6 steps): 32 s on 4 vCPUs (AMD EPYC).", "PBEsol+U single point with band energies, 2 runs (5 atoms, 576 k-points, spin-polarised): 28 s (bands at 8 k-points) and 30 s (bands at 100 k-points) on 4 vCPUs (AMD EPYC).", "PBEsol+U DFPT permittivity and Born charges with their ground state (5 atoms, 240 k-points, spin-polarised): 88 s on 4 vCPUs (AMD EPYC).", "phonopy, phonon spectrum and thermal properties from given force constants (5 atoms): 3 s on 4 vCPUs (AMD EPYC).", "phonopy, phonon density of states from given force constants (5 atoms): 2 s on 4 vCPUs (AMD EPYC).", "phonopy, phonon dispersion from given force constants (5 atoms): 2 s on 4 vCPUs (AMD EPYC).", "Together these used 27 vCPU-hours."]}}